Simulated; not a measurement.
{"formula": "KNd(SO4)2·H2O", "space_group": "P2_1/c", "property": "point defect", "of": {"defect": "Ba on K's site"}, "method": {"name": "r²SCAN supercell at one k-point, searched from several starting structures in PBEsol, corrected for its size, and set against HSE06's band edges", "program": "VASP 6.6.1, with our DFT code for the band edges and the permittivity, and pydefect 0.10.1 for the correction"}, "notes": ["Charges from +1 to −1 were calculated, in a supercell of 120 atoms whose images lie 10.5 Å apart. There, at one mean-value k-point, away from Γ, VASP relaxed twelve defect structures with PBEsol, and then, with r²SCAN, the best at each charge that the defect held. A relaxation stops, often at its first step in the second functional, once it is predicted to gain under 4 meV more in the first or 8 meV in the second, and that gain is counted. One that runs out of steps may have up to 50 meV left. The size correction (after Kumagai and Oba) uses a static permittivity of 6.6 to 8.0 by axis.", "This Ba has its usual valence at a charge of +1, so at −1 the last electrons may be trapped on the host's atoms beside it. Only the nearest neighbours are listed, so longer bonds may be left out.", "The remaining notes are on the crystal's structure and ground state.", "Nd is calculated as trivalent, with its 4f electrons held in the core, so their moment and levels are left out. Its PAW file is pslibrary's, regenerated with an added f projector that was set by agreement with VASP.", "The gap in r²SCAN is usually too narrow, but the 4f levels that are left out, above all Pr's and Tb's, can really lie inside a wide gap, and make the real one narrower still."], "caution": "Some of these results are doubtful; see the notes after them.", "values": {"stable_charges": null, "transition_levels": null, "formation_energy_with_fermi_level_at_valence_band_top_eV": null, "formation_energy_with_fermi_level_in_mid_gap_eV": null}, "structure": {"cell": {"a": 10.061, "b": 8.497, "c": 10.285, "beta": 118.18}, "sites": [["K", "4e", 0.2149, 0.1845, 0.1907], ["Nd", "4e", 0.2653, 0.6602, 0.0363], ["H", "4e", 0.2734, 0.5147, 0.4254], ["H", "4e", 0.4015, 0.4937, 0.5868], ["S", "4e", 0.0467, 0.6313, 0.1771], ["S", "4e", 0.4822, 0.687, 0.8923], ["O", "4e", 0.0483, 0.746, 0.0688], ["O", "4e", 0.0668, 0.7112, 0.3122], ["O", "4e", 0.0994, 0.049, 0.3868], ["O", "4e", 0.1743, 0.5211, 0.2113], ["O", "4e", 0.3027, 0.5412, 0.5278], ["O", "4e", 0.3329, 0.6082, 0.8333], ["O", "4e", 0.4036, 0.0831, 0.6128], ["O", "4e", 0.4671, 0.6742, 0.2983], ["O", "4e", 0.4755, 0.2634, 0.9555]], "relaxed_in": "r²SCAN", "starting_structure": "a calculated one from the Materials Project"}, "ground_state": {"method": "r²SCAN", "program": "our DFT code", "energy_above_hull_meV_per_atom": 2, "magnetic_order_without_4f_moments": "none"}, "notes_on_the_results": {"notes": ["The band edges are HSE06's, by our DFT code, 7.5 eV apart. Aligned by the mean electrostatic potential, HSE06's valence-band top lies 0.83 eV below r²SCAN's, and its conduction-band bottom 0.33 eV above r²SCAN's, whose gap is 6.37 eV with the supercell's settings. The 4f electrons of Nd are held in the core, so any band edge, level or trapping that they would bring is left out. Unless it is said below, a deep level stays put while those edges move, so its depth changes by that edge's shift.", "The defect's levels aren't settled, since at a charge of +1 and −1 a run didn't finish or didn't settle.", "The study goes on without counting those runs of the defect, so none of the numbers below is settled. As the Fermi level rises through the gap, the defect's charge goes from +1 to −1. (+1/−1) lies 4.81 eV above the valence-band top and 2.72 eV below the conduction-band bottom. It takes more than one electron at once (negative U), and there the charge 0 lies 1.35 eV higher.", "At a charge of +1, it has 9 O at 2.75 to 3.09 Å and 1 H at 3.04 Å, where K had 9 O at 2.78 to 3.15 Å and 1 H at 2.98 Å. At a charge of −1, it has 9 O at 2.58 to 3.04 Å and 2 H at 2.63 to 3.15 Å, where K had 9 O at 2.78 to 3.15 Å and 1 H at 2.98 Å, and one H atom has moved 1.2 Å off its site.", "Formation energy, not settled: 1.02 eV with the Fermi level in mid-gap (−2.75 eV at the valence-band top and −0.67 eV at the conduction-band bottom), under the conditions of growth that favour the defect most, with chemical potentials, counted from the elements at 0 K, of −6.16 eV for Ba and −2.90 eV for K, in equilibrium with H₂ gas at 1000 K and 1 bar, solid H₂O from the Materials Project, solid KNd(SO₄)₂ from the Materials Project, solid BaSO₄ from the Materials Project and solid Nd(SO₄)(OH) from the Materials Project. Where the energy is below zero, the defect would form until it had moved the Fermi level. These energies put the crystal 2 meV per atom above its competing phases of other formulas, which is within the functional's error, so it is taken as level with them, which narrows the chemical potentials' range or fixes them.", "At a charge of +1 and −1 at least one starting structure didn't settle, or rearranged the whole cell, and is left out."], "on_the_method": {"known_error": "Twenty donors' levels were 0.15 eV from measured ones on average, but the seven deeper than 0.1 eV were 0.4 off and the worst 1.4; formation energies were 0.5 eV off for Schottky and Frenkel pairs, nearly all in halides, and a like calculation of neutral oxygen vacancies was 0.8 eV off."}}, "run_times": {"this_property": ["Our DFT code, r²SCAN single point (60 atoms, 16 k-points): 17 s on 16 vCPUs (Intel Xeon).", "Our DFT code, HSE06 single point (60 atoms, 8 k-points): 2.2 min on 32 vCPUs (AMD EPYC).", "Our DFT code, r²SCAN single point with band energies (60 atoms, 36 k-points, bands at 4 k-points): 14 s on 16 vCPUs (AMD EPYC).", "Our DFT code, r²SCAN DFPT Γ-point phonons, permittivity and Born charges with their ground state (60 atoms, 16 k-points): 63 min on 16 vCPUs (AMD EPYC).", "pydefect, finite-size charge corrections, 10 runs: 2 to 4 s each on 4 vCPUs, summing to 26 s.", "Its runs, timed or not, include those on the perfect crystal, and any on an element, but not those behind its hull of competing phases."]}}